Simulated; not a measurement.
{"formula": "CrNi6Pt2", "space_group": "C2/m", "property": "orbital make-up of the electronic states", "method": {"name": "r²SCAN, with Löwdin's projections of the states", "program": "our DFT code", "known_error": "In our tests on 61 crystals, our DFT code and VASP agreed within 0.05 eV on a centre and 1 point on a share nine times in ten, but another choice of orbitals often changes a share by 10 to 60% of itself, and typically moves a centre by 0.1 eV, or by 0.3 for an early metal's d and 0.7 for a metal's p."}, "notes": ["Our DFT code projects the states on free atoms' orbitals, made orthogonal by Löwdin's method, and our own script averages over energy, so counts and shares are approximate.", "A shell's centre is the mean energy of the middle 80% of its filled states, over all its element's atoms, and its marks are the means around their 10% and 90% points. Its count includes its share of the bonds, so a formally empty shell has one too.", "Energies are from the Fermi level, and states are counted down to −12 eV, or −17 for Cr 3d. A shell may have gaps between its marks, so its centre is a mean and needn't be a level. Weight in a distant band can pull a mark far out, and the centre too.", "Densities of states are of both spins, and are converged to about 5%, except beside narrow peaks and in dips. Those at the Fermi level are averaged over about 0.1 eV, so beside a steep edge they take in its tail.", "The rest of the states lies in shells that aren't named, such as most elements' outer s, or in no orbital, as between the atoms. Most metals' empty p shells aren't projected on, so their neighbours' counts and shares take in part of that weight.", "These states are calculated without spin–orbit coupling, which would split Pt 5d.", "The remaining notes are on the crystal's structure and ground state.", "r²SCAN puts the magnetic metals Cr, Fe and Co too low in energy beside many of their compounds, so one that has been made can seem unstable, most of all where that element is among its competing phases.", "r²SCAN can give a metal moments that are too large, or that the real one lacks, and can choose the wrong order."], "structure": {"cell": {"a": 10.931, "b": 3.593, "c": 5.804, "beta": 108.52}, "sites": [["Cr", "2a", 0, 0, 0], ["Ni", "4i", 0.1192, 0, 0.6806], ["Ni", "4i", 0.226, 0, 0.3284], ["Ni", "4i", 0.3285, 0, 1.0003], ["Pt", "4i", 0.442, 0, 0.6679]], "relaxed_in": "r²SCAN", "starting_structure": "a calculated one from the Alexandria database"}, "values": {"filled_shells": {"Cr 3d": {"electrons_per_atom": 5.1, "centre_eV": -2.03, "lower_mark_eV": -5.1, "upper_mark_eV": -0.2}, "Ni 3d": {"electrons_per_atom": 8.8, "centre_eV": -2.09, "lower_mark_eV": -4.2, "upper_mark_eV": -0.6}, "Pt 5d": {"electrons_per_atom": 9.0, "centre_eV": -3.98, "lower_mark_eV": -5.8, "upper_mark_eV": -1.1}}, "states_at_the_fermi_level_per_eV_per_atom": 0.94, "mean_states_per_eV_per_atom_in_ranges_from_the_fermi_level": {"−1.5 to 0 eV": 1.83, "−0.3 to 0 eV": 1.29, "0 to 0.3 eV": 0.88, "0 to 1.5 eV": 0.63}, "shares_at_the_fermi_level_percent": {"Ni 3d": 66, "Cr 3d": 16, "Pt 5d": 11, "the rest": 7}, "states_at_the_fermi_level_per_eV_per_atom_of_its_element": {"Cr 3d": 1.34, "Ni 3d": 0.92, "Pt 5d": 0.47}}, "ground_state": {"method": "r²SCAN", "program": "our DFT code", "energy_above_hull_meV_per_atom": 66, "magnetic_order": "ferromagnetic"}, "notes_on_the_results": {"notes": ["Within 1.5 eV of the Fermi level the density of states, per eV and atom and averaged over about 0.1 eV, is highest (2.58) at −1.40 eV. Within 1.5 eV of the Fermi level it is lowest (0.37) at +1.35 eV."]}, "run_times": {"this_property": ["Our DFT code, r²SCAN single point with density of states (9 atoms, 847 k-points, 4,332-point k-mesh for the density of states, spin-polarised): 2.8 min on 16 vCPUs (AMD EPYC)."]}}